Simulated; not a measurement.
{"formula": "BaYAgTe2Se", "space_group": "C2/m", "property": "relaxed structure and formation energy", "method": {"name": "r²SCAN+rVV10", "program": "dft"}, "notes": ["A learned potential took the relaxation's first steps, and DFT finished it. No distortion of lower symmetry was looked for, except any that an order of spins or orbitals brings, so the crystal may be unstable against one.", "The values with spin–orbit coupling rest on a further run, with no atom moved. All the others leave it out.", "The hull is built from a list of measured and predicted phases of these elements, in the same method. Most of those were relaxed by a learned potential and then loosely by DFT, which in a few left the potential's cell as it was.", "In our tests the cohesive energies of 22 transition metals missed by 0.4 eV per atom on average, and a compound carries its elements' errors in proportion.", "A label such as Y1 counts that element's sites, in the structure's order.", "Our list of phases has no other structure of this formula, so none was compared.", "r²SCAN+rVV10 puts Cu's and Ag's filled d levels too high, so such a compound's gap is typically 0.6 to 1.1 eV too narrow, and can close.", "With spin–orbit coupling a gap in r²SCAN+rVV10 is usually too narrow, so it needn't be nearer the real one than the gap without."], "structure": {"cell": {"a": 14.699, "b": 4.381, "c": 11.393, "beta": 94.04}, "sites": [["Ag", "4i", 0.4698, 0, 0.2499], ["Ba", "4i", 0.2372, 0, 0.7884], ["Y", "2a", 0, 0, 0], ["Y", "2c", 0, 0, 0.5], ["Te", "4i", 0.0862, 0, 0.2557], ["Te", "4i", 0.3571, 0, 0.4322], ["Se", "4i", 0.3723, 0, 0.0425]], "relaxed_in": "r²SCAN+rVV10", "before_relaxation": {"source": "a calculated one from the Open Quantum Materials Database", "space_group": "C2/m", "cell": {"a": 14.867, "b": 4.403, "c": 11.418, "beta": 93.51}, "sites": [["Ag", "4i", 0.4694, 0, 0.2513], ["Ba", "4i", 0.2366, 0, 0.7856], ["Y", "2a", 0, 0, 0], ["Y", "2c", 0, 0, 0.5], ["Te", "4i", 0.0862, 0, 0.2553], ["Te", "4i", 0.3573, 0, 0.4358], ["Se", "4i", 0.3729, 0, 0.0432]]}}, "values": {"formation_energy_eV_per_atom": -1.586, "energy_above_hull_meV_per_atom": 30, "cohesive_energy_eV_per_atom": 4.49, "band_gap_eV": 0.99, "gap_is_direct": false, "least_direct_gap_eV": 1.17, "density_g_per_cm3": 6.06, "volume_Å3_per_atom": 30.49, "magnetic_order": "none", "formation_energy_with_spin_orbit_eV_per_atom": -1.58, "band_gap_with_spin_orbit_eV": 0.82, "least_direct_gap_with_spin_orbit_eV": 1.06, "dimensions_of_bonding": 3, "is_polar": false, "nearest_neighbours_Å": {"Ag–Se": 2.68, "Ag–Te": 2.75, "Y–Se": 2.95, "Y–Te": 3.09, "Ba–Se": 3.39}, "neighbours": {"Ag": "1 Se at 2.68 Å, 3 Te (1 at 2.75 and 2 at 2.78 Å) and 4 Y (2 at 3.60 and 2 at 3.64 Å) [AgSeTe₃ tetrahedron, angles 104 to 113°]", "Ba": "3 Se (1 at 3.39 and 2 at 3.40 Å) and 4 Te (2 at 3.46 and 2 at 3.54 Å)", "Y1": "4 Se at 2.95 Å and 2 Te at 3.09 Å [YSe₄Te₂ octahedron, angles 84 to 96°]", "Y2": "6 Te (4 at 3.09 and 2 at 3.14 Å) and 4 Ag at 3.60 Å [YTe₆ octahedron, angles 85 to 95°]", "Te1": "2 Ag at 2.78 Å (104° apart), 2 Y at 3.09 and 3.14 Å and 2 Ba at 3.46 Å", "Te2": "1 Ag at 2.75 Å, 2 Y at 3.09 Å and 2 Ba at 3.54 Å", "Se": "1 Ag at 2.68 Å, 2 Y at 2.95 Å and 3 Ba (1 at 3.39 and 2 at 3.40 Å)"}, "shortest_distances_of_other_pairs_Å": {"Ag–Ba": 3.75}, "lowest_mixture_of_other_formulas": [{"formula": "BaYAgTe3", "space_group": "Cmcm", "share_of_atoms": 0.5, "formation_energy_eV_per_atom": -1.493, "structure_is_from": "the Materials Project"}, {"formula": "BaY2Se4", "space_group": "Pnma", "share_of_atoms": 0.292, "formation_energy_eV_per_atom": -2.323, "structure_is_from": "the Materials Project"}, {"formula": "BaAg2Te2", "space_group": "Pnma", "share_of_atoms": 0.208, "formation_energy_eV_per_atom": -0.917, "structure_is_from": "the Materials Project"}], "energy_above_that_mixture_meV_per_atom": 30}, "notes_on_the_results": {"notes": ["Through its 3 Te and 1 Se, Ag shares edges with 3 Ba and 4 Y, and corners with 2 Ag (Ag–Te–Ag 104°) and 3 Ba. Through its 4 Te and 3 Se, Ba shares faces with 2 Ba, edges with 3 Ag, 2 Ba and 4 Y, and corners with 3 Ag and 6 Y. Through its 2 Te and 4 Se, Y1 shares edges with 4 Ag, 6 Ba and 2 Y, and corners with 4 Ba and 2 Y (Y–Te–Y 132°). Through its 6 Te, Y2 shares edges with 4 Ag, 2 Ba and 2 Y, and corners with 8 Ba and 2 Y (Y–Te–Y 132°).", "The formation energy is relative to fcc Ag, bcc Ba, hcp Y (ferromagnetic in r²SCAN+rVV10, unlike the real metal; the moments lower that metal by about 40 meV per Y atom), trigonal Te and trigonal Se.", "No moments survive from a start with parallel spins.", "The band gap is indirect, from Γ to the zone-boundary point k = (1, 0, 0). The least direct gap lies at the zone-boundary point k = (1, 0, 0). Here k is in the reciprocal axes of the conventional cell."], "on_the_method": {"known_error": "On compounds with a large volume per atom in our tests, it missed measured formation enthalpies by 0.06 eV per atom and volumes by 1.7% on average. Its competing phases and elements may have used any of our builds. Put on one zero, their energies agreed within 0.13 meV per atom in nine of ten, but about one magnetic run in fifty ended in another state."}}, "run_times": {"relaxation_and_ground_state": ["The learned potential PET-MAD, first guess at the structure, which DFT may not use (12 atoms): 13 s on 4 vCPUs (AMD EPYC).", "r²SCAN+rVV10 single point, 2 runs (12 atoms): 13 s (25 k-points) and 19 s (24 k-points, spin-polarised) on 4 vCPUs (AMD EPYC).", "r²SCAN+rVV10 single point, 2 runs (12 atoms): 9 s (108 k-points) and 11 s (192 k-points) on 16 vCPUs (AMD EPYC).", "r²SCAN+rVV10 relaxation, 2 runs (12 atoms): 8 s (24 k-points, 5 steps) and 9 s (60 k-points, 2 steps) on 16 vCPUs (AMD EPYC).", "r²SCAN+rVV10 single point with band energies (12 atoms, 24 k-points, bands at 63 k-points): 11 s on 16 vCPUs (AMD EPYC).", "r²SCAN+rVV10 single point with band energies (12 atoms, 24 k-points, bands at 10 k-points): 15 s on 4 vCPUs (AMD EPYC).", "r²SCAN+rVV10+SOC single point with band energies, 2 runs (12 atoms, 25 k-points): 13 s (bands at 8 k-points) and 16 s (with a search for the band edges over many further k-points) on 16 vCPUs (AMD EPYC).", "Together these used 25 vCPU-minutes."]}}